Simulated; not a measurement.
{"material": "amorphous W₇₇Zr₁₃B₁₀", "nominal_atomic_percent": {"B": 10.0, "W": 77.0, "Zr": 13.0}, "how_its_cells_were_made": "The learned potential PET-MAD-S 1.6 cooled 6 melts of about 100 atoms (starting temperature 4500 K) at 120 K/ps, with its pressure corrected to DFT's, to 45% of their starting temperature, and then to 300 K in a few ps. VASP, in r²SCAN at one k-point, without spin, then relaxed each glass's atoms and volume at 0 K. So fast a quench leaves more disorder than a real glass has, and the composition may really crystallise or unmix.", "cell": "Number 3 of 6. One cell's values scatter about the glass's.", "atoms_in_the_cell": {"B": 10, "W": 77, "Zr": 13}, "structure": {"method": "A learned potential's quench, relaxed in r²SCAN by VASP.", "cubic_cell_side_angstrom": 11.757, "positions_angstrom": {"B": [[9.96, 9.01, 1.43], [2.23, 3.35, 8.85], [3.62, 6.52, 10.64], [4.65, 0.9, 8.33], [0.41, 6.74, 2.02], [9.87, 6.2, 9.81], [5.64, 3.0, 5.73], [6.11, 5.51, 11.09], [7.9, 0.12, 3.25], [1.48, 8.78, 5.22]], "W": [[2.24, 0.85, 8.42], [8.29, 7.89, 9.05], [3.89, 2.27, 10.08], [7.84, 8.86, 0.59], [9.61, 10.49, 8.14], [7.39, 1.78, 4.8], [9.97, 10.96, 2.16], [4.3, 10.46, 9.19], [9.57, 11.22, 4.83], [7.22, 2.23, 2.22], [10.23, 8.21, 11.0], [4.06, 9.74, 4.53], [1.9, 7.4, 3.56], [9.14, 4.21, 1.18], [7.37, 10.11, 10.07], [2.88, 0.12, 2.23], [6.5, 4.76, 4.45], [2.33, 5.23, 7.53], [5.87, 7.67, 9.98], [0.91, 7.23, 6.8], [6.4, 4.68, 1.63], [6.7, 6.46, 7.13], [2.01, 4.69, 10.72], [3.45, 7.48, 5.83], [9.97, 10.81, 11.28], [11.4, 4.91, 5.84], [3.39, 9.25, 1.94], [3.68, 2.74, 7.09], [11.28, 4.83, 3.09], [10.87, 0.86, 9.16], [11.46, 5.88, 0.03], [4.15, 4.57, 0.35], [10.31, 2.37, 5.38], [5.46, 9.06, 7.11], [8.86, 4.2, 3.72], [5.96, 9.23, 2.66], [6.23, 7.73, 4.95], [7.49, 11.64, 0.99], [7.65, 5.11, 9.17], [2.5, 2.46, 0.87], [10.0, 3.1, 7.92], [11.75, 3.29, 0.77], [8.61, 8.67, 6.36], [5.49, 0.05, 3.22], [3.23, 8.8, 10.93], [0.04, 4.99, 8.87], [8.19, 4.08, 6.32], [5.11, 0.66, 6.06], [9.57, 1.63, 0.2], [5.27, 10.12, 0.15], [5.29, 7.23, 0.65], [0.4, 0.46, 0.79], [9.75, 3.92, 10.38], [8.86, 6.52, 4.92], [7.35, 6.79, 2.59], [8.46, 9.0, 3.4], [1.93, 4.75, 2.17], [8.4, 0.97, 9.77], [2.43, 6.86, 0.78], [8.17, 6.24, 11.5], [9.66, 6.07, 7.43], [4.94, 1.45, 0.91], [1.36, 7.2, 9.86], [0.96, 2.14, 10.34], [11.75, 0.37, 6.71], [3.6, 7.64, 8.47], [2.13, 4.88, 4.9], [4.63, 5.07, 6.11], [9.85, 6.89, 1.9], [6.91, 10.56, 5.14], [11.41, 9.65, 6.34], [5.82, 0.55, 10.32], [8.66, 0.9, 6.92], [0.89, 2.83, 7.08], [2.83, 11.64, 11.37], [6.63, 11.32, 7.91], [10.92, 8.08, 8.54]], "Zr": [[0.76, 10.78, 3.77], [0.62, 9.14, 0.97], [1.04, 2.37, 3.58], [6.48, 2.57, 8.11], [2.5, 10.04, 6.98], [0.78, 10.31, 9.66], [9.94, 1.79, 2.83], [2.64, 0.73, 5.16], [4.69, 4.86, 9.17], [6.86, 3.13, 11.12], [4.36, 6.32, 3.14], [4.31, 2.94, 3.47], [11.04, 8.2, 3.96]]}}, "density": {"method": "The volume that VASP's r²SCAN gave after the learned potential's quench.", "known_error": "Against 31 measured amorphous metals it was 3% high on average, and its root-mean-square error in a change was 9%.", "g_per_cm3": 15.8}, "resistivity": {"method": "Calculated by the Kubo–Greenwood formula, in r²SCAN without spin, by our plane-wave PAW DFT code, at 500 eV on a shifted 3×3×3 mesh. The formula's delta function is broadened to a half-width of 0.1 eV at 1/e of its height. The conductivity is averaged over the axes. The structure is VASP's relaxed one, with no thermal motion, so the temperature enters only by the Fermi function. Spin–orbit coupling, localisation beyond the cell, and a real sample's impurities, voids and surfaces are left out.", "known_error": "It narrowly missed our bar on 93 measured amorphous metals with under 40% of Mn, Fe and Co. It was about 10% low on average, and the root-mean-square error of the logarithm was 26% (32% among films), against 53% for one constant. By a split made afterwards, the 71 that are based on transition metals give 21% against 28%, with 83% of clearly different pairs in the right order, where our bar is 85%. All ten that measure over 300 µΩ cm came out at 0.4 to 0.7 of that. Only one of the 93 held nitrogen, and none was a boride or phosphide of an early transition metal.", "at_300_k_microohm_cm": 154.0, "at_other_broadenings_microohm_cm": {"0.05 eV": 149.0, "0.2 eV": 153.0, "0.4 eV": 149.0}, "notes_on_the_results": {"cautions": ["Among the checked alloys that were calculated at 100 to 200 µΩ cm, one constant did as well as this method (22%), so a small difference from another such alloy may not be real."]}}, "density_of_states": {"method": "Our sums over the same levels, in r²SCAN without spin, by our plane-wave PAW DFT code, each broadened by exp(−x²/s²) with s = 0.15 eV, and counting both spins.", "known_error": "It wasn't checked against measurements. A measured Sommerfeld coefficient is larger than the bare one, by the electrons' coupling to vibrations and spins.", "at_the_fermi_level_per_ev_and_atom": 0.64}, "run_times": ["r²SCAN ground state and Kubo–Greenwood sums in our DFT code (100 atoms): 280 s on 16 vCPUs (AMD EPYC)."]}